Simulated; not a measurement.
{"formula": "Ag2ZnI4", "space_group": "Pmn2_1", "property": "infrared spectrum", "method": {"name": "r²SCAN+rVV10, from the harmonic vibrations at Γ and the Born charges, with the response to a field in r²SCAN", "program": "dft", "known_error": "In our tests of r²SCAN on 200 measured infrared and Raman lines of 41 crystals, half of the frequencies were within 1.6% and nine in ten within 7%, soft ones worst, but no intensity was compared with a measurement."}, "notes": ["By symmetry, the optical modes are 9A2, seen in Raman spectra alone; and 11A1 + 8B1 + 11B2, seen in both Raman and infrared spectra.", "Only a few kinds of bond are examined in naming a mode's motion, so it may also stretch others.", "The lines are at their harmonic, transverse frequencies. Stability away from Γ wasn't calculated. Intensities are areas, averaged over directions and for a mole of the formula as it's written. A relative one has the largest as 100, and is null where symmetry forbids the line. Brackets give the direction of the field that is absorbed. Only the main shares of the kinetic energy are given.", "The values leave out spin–orbit coupling.", "The remaining notes are on the crystal's structure and ground state.", "r²SCAN+rVV10 puts Cu's and Ag's filled d levels too high, so such a compound's gap is typically 1 to 2 eV too narrow, and can close.", "With spin–orbit coupling a gap in r²SCAN+rVV10 is usually too narrow, so it needn't be nearer the real one than the gap without."], "caution": "Some of these results are doubtful; see the notes after them.", "structure": {"cell": {"a": 8.817, "b": 7.617, "c": 7.245}, "sites": [["Ag", "4b", 0.2451, 0.1829, 0], ["Zn", "2a", 0, 0.6758, 0.0072], ["I", "2a", 0, 0.3639, 0.1619], ["I", "2a", 0, 0.6407, 0.6486], ["I", "4b", 0.2525, 0.8264, 0.1117]], "relaxed_in": "r²SCAN+rVV10", "starting_structure": "a calculated one from the Materials Project"}, "values": {"infrared_active_lines": 30, "strongest_line_cm-1": 173, "its_intensity_km_per_mol": 79.3, "total_intensity_km_per_mol": 388, "highest_polar_longitudinal_frequency_cm-1": 187, "lines": [{"frequency_cm-1": 22, "symmetry": "A2", "relative_intensity": null, "raman_active": true, "kinetic_energy": "Ag 57%, I 43%"}, {"frequency_cm-1": 23, "symmetry": "A1 (∥ c)", "relative_intensity": 0, "raman_active": true, "kinetic_energy": "I 51%, Ag 44%"}, {"frequency_cm-1": 29, "symmetry": "A2", "relative_intensity": null, "raman_active": true, "kinetic_energy": "I 79%"}, {"frequency_cm-1": 32, "symmetry": "A2", "relative_intensity": null, "raman_active": true, "kinetic_energy": "Ag 63%, I 36%"}, {"frequency_cm-1": 32, "symmetry": "B2 (∥ b)", "relative_intensity": 0, "raman_active": true, "kinetic_energy": "I 52%, Ag 45%"}, {"frequency_cm-1": 33, "symmetry": "B1 (∥ a)", "relative_intensity": 2, "raman_active": true, "kinetic_energy": "I 58%, Ag 40%"}, {"frequency_cm-1": 34, "symmetry": "A1 (∥ c)", "relative_intensity": 0, "raman_active": true, "kinetic_energy": "I 53%, Ag 44%"}, {"frequency_cm-1": 36, "symmetry": "B2 (∥ b)", "relative_intensity": 0, "raman_active": true, "kinetic_energy": "I 52%, Ag 40%"}, {"frequency_cm-1": 39, "symmetry": "B1 (∥ a)", "relative_intensity": 0, "raman_active": true, "kinetic_energy": "Ag 61%, I 38%"}, {"frequency_cm-1": 44, "symmetry": "B1 (∥ a)", "relative_intensity": 0, "raman_active": true, "kinetic_energy": "Ag 48%, I 38%"}, {"frequency_cm-1": 45, "symmetry": "A2", "relative_intensity": null, "raman_active": true, "kinetic_energy": "Ag 51%, I 39%"}, {"frequency_cm-1": 52, "symmetry": "B2 (∥ b)", "relative_intensity": 0, "raman_active": true, "kinetic_energy": "I 76%"}, {"frequency_cm-1": 53, "symmetry": "A1 (∥ c)", "relative_intensity": 2, "raman_active": true, "kinetic_energy": "I 52%, Ag 28%, Zn 20%"}, {"frequency_cm-1": 56, "symmetry": "A1 (∥ c)", "relative_intensity": 2, "raman_active": true, "kinetic_energy": "I 65%, Zn 22%"}, {"frequency_cm-1": 63, "symmetry": "B2 (∥ b)", "relative_intensity": 0, "raman_active": true, "kinetic_energy": "I 65%, Zn 21%"}, {"frequency_cm-1": 80, "symmetry": "A1 (∥ c)", "relative_intensity": 0, "raman_active": true, "kinetic_energy": "I 99%"}, {"frequency_cm-1": 86, "symmetry": "A2", "relative_intensity": null, "raman_active": true, "kinetic_energy": "I 87%"}, {"frequency_cm-1": 90, "symmetry": "B2 (∥ b)", "relative_intensity": 26, "raman_active": true, "kinetic_energy": "I 52%, Ag 46%"}, {"frequency_cm-1": 102, "symmetry": "B1 (∥ a)", "relative_intensity": 6, "raman_active": true, "kinetic_energy": "I 70%, Ag 29%"}, {"frequency_cm-1": 103, "symmetry": "B2 (∥ b)", "relative_intensity": 0, "raman_active": true, "kinetic_energy": "I 69%, Ag 26%"}, {"frequency_cm-1": 106, "symmetry": "A1 (∥ c)", "relative_intensity": 3, "raman_active": true, "kinetic_energy": "Ag 51%, I 45%"}, {"frequency_cm-1": 106, "symmetry": "A2", "relative_intensity": null, "raman_active": true, "kinetic_energy": "I 57%, Ag 43%"}, {"frequency_cm-1": 106, "symmetry": "B1 (∥ a)", "relative_intensity": 4, "raman_active": true, "kinetic_energy": "I 79%, Ag 20%"}, {"frequency_cm-1": 106, "symmetry": "B2 (∥ b)", "relative_intensity": 6, "raman_active": true, "kinetic_energy": "I 55%, Ag 43%"}, {"frequency_cm-1": 109, "symmetry": "B1 (∥ a)", "relative_intensity": 46, "raman_active": true, "kinetic_energy": "I 59%, Ag 38%"}, {"frequency_cm-1": 109, "symmetry": "A1 (∥ c)", "relative_intensity": 3, "raman_active": true, "kinetic_energy": "Ag 55%, I 45%"}, {"frequency_cm-1": 115, "symmetry": "A2", "relative_intensity": null, "raman_active": true, "kinetic_energy": "I 65%, Ag 35%"}, {"frequency_cm-1": 116, "symmetry": "A1 (∥ c)", "relative_intensity": 57, "raman_active": true, "kinetic_energy": "I 62%, Ag 34%"}, {"frequency_cm-1": 119, "symmetry": "B2 (∥ b)", "relative_intensity": 30, "raman_active": true, "kinetic_energy": "I 65%, Ag 34%"}, {"frequency_cm-1": 128, "symmetry": "A1 (∥ c)", "relative_intensity": 1, "raman_active": true, "kinetic_energy": "I 98%"}, {"frequency_cm-1": 131, "symmetry": "B2 (∥ b)", "relative_intensity": 0, "raman_active": true, "kinetic_energy": "I 86%"}, {"frequency_cm-1": 131, "symmetry": "A2", "relative_intensity": null, "raman_active": true, "kinetic_energy": "I 65%, Ag 35%"}, {"frequency_cm-1": 132, "symmetry": "B1 (∥ a)", "relative_intensity": 0, "raman_active": true, "kinetic_energy": "I 63%, Ag 37%"}, {"frequency_cm-1": 162, "symmetry": "A1 (∥ c)", "relative_intensity": 3, "raman_active": true, "kinetic_energy": "Zn 67%, I 33%", "motion": "stretches Zn–I"}, {"frequency_cm-1": 165, "symmetry": "B2 (∥ b)", "relative_intensity": 96, "raman_active": true, "kinetic_energy": "Zn 66%, I 33%", "motion": "stretches Zn–I"}, {"frequency_cm-1": 173, "symmetry": "A1 (∥ c)", "relative_intensity": 100, "raman_active": true, "kinetic_energy": "Zn 66%, I 33%", "motion": "stretches Zn–I"}, {"frequency_cm-1": 176, "symmetry": "B1 (∥ a)", "relative_intensity": 93, "raman_active": true, "kinetic_energy": "Zn 70%, I 29%", "motion": "stretches Zn–I"}, {"frequency_cm-1": 178, "symmetry": "B2 (∥ b)", "relative_intensity": 4, "raman_active": true, "kinetic_energy": "Zn 69%, I 31%", "motion": "stretches Zn–I"}, {"frequency_cm-1": 181, "symmetry": "A2", "relative_intensity": null, "raman_active": true, "kinetic_energy": "Zn 71%, I 29%", "motion": "stretches Zn–I"}]}, "ground_state": {"method": "r²SCAN+rVV10", "program": "dft", "energy_above_hull_meV_per_atom": 7, "magnetic_order": "none"}, "notes_on_the_results": {"notes": ["The second strongest line, at 165 cm⁻¹, is 96% as strong as the strongest, so a small error could make them change places.", "The Born charges, as means over directions and each element's atoms, are 1.15 for Ag, 2.05 for Zn and −1.09 for I. A line's dipole needn't follow from the mean Born charges, since their principal values run from −1.63 to −0.54 for I."]}, "run_times": {"this_property": ["r²SCAN+rVV10 finite-difference Γ-point phonons with their ground state (14 atoms, 36 k-points): 2.4 min on 16 vCPUs (AMD EPYC).", "r²SCAN DFPT permittivity and Born charges with their ground state (14 atoms, 36 k-points, further k-points of its own for the field's response): 55 s on 16 vCPUs (AMD EPYC).", "Together these used 52 vCPU-minutes."]}}